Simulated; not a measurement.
{"formula": "Pt5P2", "space_group": "C2/c", "property": "Bader charges", "method": {"name": "r²SCAN, with Bader's analysis of the density", "program": "our DFT code", "known_error": "In our tests on over 100 crystals, our DFT code's and VASP's mean charges of an element differed by 0.01 e in the median, and by about 0.3 e at most, in perchlorates, where our DFT code's match a calculation with all the electrons."}, "notes": ["Sites are numbered by element in the order of the structure's list, and are given only where an element's atoms differ by 0.05 e or more.", "A Bader charge is not an oxidation state: in a salt it's usually smaller, and in an alloy it also counts how the atoms share the space.", "Our own script averages the atoms' charges, and gives any maximum of the density on a bond between two like atoms of a non-metal or metalloid to those atoms.", "Electrons between the atoms, as in an electride, count as an atom's unless the density has a maximum there.", "The values leave out spin–orbit coupling."], "values": {"mean_charges_e": {"Pt": -0.16, "P": 0.4}, "charges_of_unlike_sites_e": {"Pt1": -0.2, "Pt2": -0.14, "Pt3": -0.16}, "mean_basin_volumes_Å3": {"Pt": 16.9, "P": 11.8}}, "structure": {"cell": {"a": 10.874, "b": 5.41, "c": 7.466, "beta": 99.65}, "sites": [["Pt", "4e", 0, 0.1109, 0.25], ["Pt", "8f", 0.1189, 0.2744, 0.9687], ["Pt", "8f", 0.1443, 0.2254, 0.5961], ["P", "8f", 0.1585, 0.4058, 0.2767]], "relaxed_in": "r²SCAN", "starting_structure": "a calculated one from the Materials Project"}, "ground_state": {"method": "r²SCAN", "program": "our DFT code", "energy_above_hull_meV_per_atom": 0, "magnetic_order": "none"}, "run_times": {"this_property": ["Our DFT code, r²SCAN single point with Bader charges (14 atoms, 480 k-points): 26 s on 16 vCPUs (AMD EPYC)."]}}